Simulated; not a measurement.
{"formula": "La4SiSbSe2", "space_group": "P2/m", "property": "orbital make-up of the electronic states", "method": {"name": "r²SCAN+rVV10, with Löwdin's projections of the states", "program": "our DFT code", "known_error": "In our tests on 61 crystals, our DFT code and VASP agreed within 0.05 eV on a centre and 1 point on a share nine times in ten, but another choice of orbitals often changes a share by 10 to 60% of itself, and typically moves a centre by 0.1 eV, or by 0.3 for an early metal's d and 0.7 for a metal's p."}, "notes": ["Our DFT code projects the states on free atoms' orbitals, made orthogonal by Löwdin's method, and our own script averages over energy, so counts and shares are approximate.", "A shell's centre is the mean energy of the middle 80% of its filled states, over all its element's atoms, and its marks are the means around their 10% and 90% points. Its count includes its share of the bonds, so a formally empty shell has one too.", "Energies are from the Fermi level, and states are counted down to −12 eV, or −17 for La 5d, Si 3p, Sb 5s, Sb 5p and Se 4p. A shell may have gaps between its marks, so its centre is a mean and needn't be a level. Weight in a distant band can pull a mark far out, and the centre too.", "Densities of states are of both spins, and are converged to about 5%, except beside narrow peaks and in dips. Those at the Fermi level are averaged over about 0.1 eV, so beside a steep edge they take in its tail.", "The rest of the states lies in shells that aren't named, such as most elements' outer s, or in no orbital, as between the atoms. Most metals' empty p shells aren't projected on, so their neighbours' counts and shares take in part of that weight.", "The d shell of La is wide enough to take in part of the neighbours' states, so its weight in the filled states and at the Fermi level can be too high.", "The f shell of La is empty in the free atom, so its count is mixed in from other states, and its weight in the filled states and at the Fermi level depends much on the projection.", "These states are calculated without spin–orbit coupling, which would split Sb 5p and Se 4p."], "structure": {"cell": {"a": 7.61, "b": 4.427, "c": 7.702, "beta": 109.49}, "sites": [["La", "2m", 0.2503, 0, 0.7608], ["La", "2n", 0.2442, 0.5, 0.2387], ["Si", "1a", 0, 0, 0], ["Sb", "1f", 0, 0.5, 0.5], ["Se", "1e", 0.5, 0.5, 0], ["Se", "1g", 0.5, 0, 0.5]], "relaxed_in": "r²SCAN+rVV10", "starting_structure": "a calculated one from the Alexandria database"}, "values": {"filled_shells": {"La 5d": {"electrons_per_atom": 2.0, "centre_eV": -2.66, "lower_mark_eV": null, "upper_mark_eV": -0.7}, "La 4f": {"electrons_per_atom": 0.2, "centre_eV": -1.97, "lower_mark_eV": -4.4, "upper_mark_eV": -0.4}, "Si 3p": {"electrons_per_atom": 3.1, "centre_eV": -1.26, "lower_mark_eV": -1.9, "upper_mark_eV": -0.9}, "Sb 5s": {"electrons_per_atom": 1.4, "centre_eV": -9.09, "lower_mark_eV": -9.2, "upper_mark_eV": -8.7}, "Sb 5p": {"electrons_per_atom": 3.7, "centre_eV": -2.22, "lower_mark_eV": -3.0, "upper_mark_eV": -1.6}, "Se 4p": {"electrons_per_atom": 4.6, "centre_eV": -3.99, "lower_mark_eV": -4.5, "upper_mark_eV": -3.1}}, "states_at_the_fermi_level_per_eV_per_atom": 0.29, "mean_states_per_eV_per_atom_in_ranges_from_the_fermi_level": {"−1.5 to 0 eV": 0.55, "−0.3 to 0 eV": 0.24, "0 to 0.3 eV": 0.4, "0 to 1.5 eV": 0.71}, "shares_at_the_fermi_level_percent": {"La 5d": 72, "La 4f": 11, "Si 3p": 5, "Se 4p": 4, "Sb 5p": 3, "the rest": 4}, "states_at_the_fermi_level_per_eV_per_atom_of_its_element": {"La 5d": 0.42, "La 4f": 0.063, "Si 3p": 0.13, "Sb 5s": 0.001, "Sb 5p": 0.075, "Se 4p": 0.048}}, "ground_state": {"method": "r²SCAN+rVV10", "program": "our DFT code", "energy_above_hull_meV_per_atom": 32, "magnetic_order": "none"}, "notes_on_the_results": {"notes": ["Part of La 5d lies far down, among the s bands, which pull its lower mark down to −7.4 eV, so that isn't given as a value.", "Within 1.5 eV of the Fermi level the density of states, per eV and atom and averaged over about 0.1 eV, is highest (1.37) at the upper end of that range. Within 1.5 eV of the Fermi level it is lowest (0.093) at −0.65 eV."]}, "run_times": {"this_property": ["Our DFT code, r²SCAN+rVV10 single point with density of states (8 atoms, 200 k-points, 1,215-point k-mesh for the density of states): 37 s on 16 vCPUs (AMD EPYC)."]}}